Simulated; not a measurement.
{"formula": "Ni3Pt2Au", "space_group": "P4/mmm", "property": "Mössbauer parameters", "of": {"nucleus": "197Au"}, "method": {"name": "r²SCAN", "program": "dft", "known_error": "Those of linear gold(I) were 11 to 38% too small, and those of square-planar gold(III) up to 1.9 mm/s off, most of all where the measured one is near zero. These runs use the DFT code's usual PAW data, as the ground state did."}, "notes": ["The hyperfine field rests on the calculated magnetic order, leaves out its orbital and dipolar parts, which can be as large, and isn't given as a value. It has hardly been tested at this nucleus, and may be several times off.", "Spin–orbit coupling is left out, which can move the gradients at and beside Pt and Au. In our tests it moved some heavy elements' by next to nothing, and Bi's in Bi₂Se₃ by over half.", "The gradients are those of the magnetic state, whose order, uneven filling of the orbitals or slight distortion can give a site a gradient or an asymmetry that the structure's symmetry forbids.", "The remaining notes are on the crystal's structure and ground state.", "r²SCAN can give a metal moments that are too large, or that the real one lacks, and can choose the wrong order."], "structure": {"cell": {"a": 2.735, "c": 10.766}, "sites": [["Ni", "1a", 0, 0, 0], ["Ni", "2g", 0, 0, 0.3255], ["Pt", "2h", 0.5, 0.5, 0.164], ["Au", "1d", 0.5, 0.5, 0.5]], "relaxed_in": "r²SCAN", "starting_structure": "a calculated one from the Alexandria database"}, "values": {"sites": {"Au": {"isomer_shift_mm_per_s": null, "quadrupole_splitting_mm_per_s": 0.7, "Vzz_1e21_V_per_m2": 6.63, "asymmetry": 0, "Vzz_axis": "along c", "contact_hyperfine_field_T": null}}}, "ground_state": {"method": "r²SCAN", "program": "dft", "energy_above_hull_meV_per_atom": 52, "magnetic_order": "ferromagnetic"}, "notes_on_the_results": {"notes": ["The parameters are for atoms at rest. Velocities are for the γ ray of 77.3 keV. The splitting has the sign of eQVzz, for the ground level's tabulated quadrupole moment Q of +547 mb (Stone, IAEA, INDC(NDS)-0833, 2021).", "At Au the isomer shift comes out as +1.78 mm/s.", "At Au the calculation gives a contact hyperfine field of −53.0 T, counted as positive along the crystal's net spin moment.", "By Löwdin's projections in the DFT code, Au's d orbitals hold 9.70 electrons, and dxy + dx²−y² − (dxz + dyz)/2 − dz² is 0.00, with z along the axis of Vzz. These counts move charge from anions to cations, so they compare only between sites with like neighbours, and to about 0.03 electron. A positive imbalance makes Vzz more positive, but uneven p orbitals, which aren't counted, often outweigh it.", "The isomer shift is against a source in Pt, from the density at the nucleus by a straight line that is fitted to the measured shifts of 12 sites. It misses those by nearly a fifth of their range, so the shift isn't given as a value."]}, "run_times": {"this_property": ["r²SCAN single point with electric field gradients (6 atoms, 4,840 k-points, spin-polarised): 32 s on 16 vCPUs (Intel Xeon).", "r²SCAN single point with electric field gradients on a coarser k-mesh as a check (6 atoms, 2,312 k-points, spin-polarised): 85 s on 4 vCPUs (Intel Xeon).", "r²SCAN single point (6 atoms, 1,296 k-points, spin-polarised): 78 s on 4 vCPUs (AMD EPYC).", "Together these used 19 vCPU-minutes."]}}